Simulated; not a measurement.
{"formula": "Sr2CoSnO6", "space_group": "P4/mmm", "property": "magnetic moments under pressure", "method": {"name": "r²SCAN+U (U = 2.3 eV on Co), from cells of slightly less and more volume with the shape and atoms relaxed, at 0 K", "program": "dft", "known_error": "In our tests of r²SCAN on three strongly magnetic metals, the net moment's fall with pressure was within 12% of the measured one in two of them, but three times too small in YFe₂, and in 29 crystals whose d ln m/d ln V was 1 or more, another meta-GGA found no magnetic order in half, and typically differed by a factor of two in the rest."}, "notes": ["The values leave out spin–orbit coupling.", "The remaining notes are on the crystal's structure and ground state.", "r²SCAN+U can choose the wrong magnetic order, or give one to a crystal that really has none."], "caution": "The crystal's structure or ground state is in some doubt; see the notes after the results.", "values": {"log_moment_slope_with_log_volume": 0.45, "hydrostatic_bulk_modulus_GPa": 160}, "structure": {"cell": {"a": 3.998, "c": 7.757}, "sites": [["Sr", "2g", 0, 0, 0.2279], ["Co", "1c", 0.5, 0.5, 0], ["Sn", "1d", 0.5, 0.5, 0.5], ["O", "2e", 0, 0.5, 0.5], ["O", "2f", 0, 0.5, 0], ["O", "2h", 0.5, 0.5, 0.2344]], "relaxed_in": "r²SCAN+U (U = 2.3 eV on Co)", "starting_structure": "a calculated one from the Alexandria database"}, "ground_state": {"method": "r²SCAN+U", "program": "dft", "energy_above_hull_meV_per_atom": 74, "magnetic_order": "antiferromagnetic"}, "notes_on_the_results": {"notes": ["With 2% less and more volume (steps of 0.02 in ln V), and the shape and atoms relaxed, in the same magnetic order, the pressure changes by +3.36 and −3.05 GPa, which is a bulk modulus of 160 GPa. Each 1% of volume changes a by 0.35% and c by 0.31%.", "The integral of the spin density's size, which is 0.33 μB per atom, changes by −0.88% when squeezed and by +0.92% when stretched, so d ln m/d ln V is 0.45.", "The remaining notes are on the crystal's structure and ground state.", "In its magnetic order, a distortion shifts atoms by up to 0.01 Å, which is averaged out in the structure that is given.", "The crystal comes out as a metal with its U, which suits insulators: a U favours moments, and an order of charges or orbitals that would open a gap can be missed."]}, "run_times": {"this_property": ["r²SCAN+U relaxation in a fixed cell, 6 runs (40 atoms, 180 k-points, spin-polarised): from 1.9 min (4 steps) to 4.2 min (5 steps) on 16 vCPUs (Intel Xeon), summing to 16 min."]}}